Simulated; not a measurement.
{"material": "Ba₀.₅Sr₀.₅Hf₀.₂₅Ge₀.₇₅O₃/KSbO₃ on SrTiO₃(001)", "family": "junctions of perovskite oxides", "design": {"substrate": "SrTiO3", "face": "001", "first": "Ba0.5Sr0.5Hf0.25Ge0.75O3", "second": "KSbO3"}, "method": "PAW at 520 eV. Each layer is relaxed in r²SCAN as a strained bulk crystal. Its band edges are those of a dielectric-dependent hybrid, which is PBE0 with its share of exact exchange set once to the inverse of the layer's electronic permittivity in r²SCAN. r²SCAN adds the shifts from a finer k-mesh and from spin–orbit coupling. The potentials at the atoms of an r²SCAN superlattice line up the two layers, whose middles are held while the interfaces relax, and the barriers are the mean of its two interfaces'.", "check_against_measurements": {"summary": "The barrier for holes was compared with five measured junctions (Schafranek et al., 2011; Treske et al., 2015; Baniecki et al., 2017; Kim et al., 2019; Hoffmann et al., 2026), which are too few for a verdict. Two of the five are photoemission values that their authors think 0.3 and 0.4 eV too small, and two more junctions were left out since laboratories disagree. Its mean error was 0.58 eV in a value, more than the measured values' mean size of 0.34 eV, and 0.43 eV in a change between two junctions, which beats predicting no change (0.73 eV) only through one of the five. Two barriers calculated as 1.1 eV were measured as 0.16 and 0.30 eV, and one calculated as −0.54 eV as 0.15 eV. HSE06, which hadn't been chosen beforehand, did better on the same five, with 0.37 eV in a value and 0.16 eV in a change. The barrier for electrons did worse than predicting no change, with a mean error of 1.2 eV on six junctions, whose values were derived from valence offsets and gaps, or from tunnelling fits that their authors call underestimates (Kim et al., 2017 and 2019; Cho et al., 2021). Alloys and the gaps are unchecked.", "properties": {"barrier for holes": {"bar": "missed, with too few cases, an error in a change of 0.43 eV, against a bar of 0.35 and 0.73 for predicting no change, and an error in a value of 0.58 eV, against a bar of 0.17", "least_change_taken_as_resolved": "0.75 eV"}}, "failed": {"barrier for electrons": "an error in a change of 0.83 eV, against a bar of 0.13 and 0.27 for predicting no change"}}, "no_result": "The superlattice has next to no gap in r²SCAN, so electrons cross between its layers, and its potential doesn't give the offsets.", "run_times": ["r²SCAN relaxation of a strained layer in the DFT code, 4 runs (20 atoms): 24 to 76 s each on 16 vCPUs (AMD EPYC, Intel Xeon).", "r²SCAN bands and permittivity of a strained layer in the DFT code, 2 runs (20 atoms): 67 to 234 s each on 16 vCPUs (AMD EPYC, Intel Xeon).", "r²SCAN, HSE06, dielectric-dependent hybrid and spin–orbit levels of a strained layer in the DFT code, 2 runs (20 atoms): 194 to 241 s each on 16 vCPUs (Intel Xeon).", "r²SCAN relaxation of the superlattice (120 atoms): 336 s on 16 vCPUs (Intel Xeon)."]}